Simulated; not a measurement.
{"formula": "Ti3SbS8", "space_group": "R-3m", "property": "optical response and colour of a metal", "method": {"name": "r²SCAN+rVV10", "program": "dft", "known_error": "In our tests on 21 metals, its reflectance near 633 nm missed the measured one by 4 percentage points in the median, but by 19 to 28 in copper, TiN and AuAl₂, and in an earlier test by 38 in VN."}, "notes": ["The spectrum is that of independent particles, without local fields or spin–orbit coupling. The free electrons' damping isn't calculated, but taken as 0.1 eV. The transitions between bands are smeared by 0.1 eV, and their lifetimes, which would smooth peaks and dips, are left out.", "A reflectance is a flat surface's at normal incidence, and the colour is that of its mirror reflection in daylight. They and ε are means over polarisations. The film is free-standing and has that mean ε, and the sunlight is AM1.5G. The sphere is far smaller than the wavelength, and a value for a range is a mean over photon energy. The dip is the lowest clear local minimum from 390 to 750 nm, and its place is only rough.", "Local fields would change ε most for light polarised perpendicular to its layers.", "The lowest plasmon is taken as the first energy at which ε₁ rises through zero with an ε₂ under 2, or under 5 if that zero is sharp. The strongest peak of energy loss can lie far higher. Over 8 eV ε₁ often grazes zero, so the plasmon can be many eV wide, and another zero could have counted. Its energy hasn't been tested against measurement."], "values": {"unscreened_plasma_energy_of_free_electrons_eV": 1.59, "least_unscreened_plasma_energy_over_polarisations_eV": 0.21, "polarisation_of_plasmon_and_onset": "across c", "lowest_plasmon_eV": 8.1, "interband_onset_eV": 0.6, "reflectance_percent": {"450 nm": 25, "550 nm": 34, "633 nm": 37, "650 nm": 38}, "permittivity_at_633_nm": {"ε1": 4.5, "ε2": 8.9}, "dip_in_reflectance": {"wavelength_nm": 420, "reflectance_percent": 23}, "interband_ε2": {"0.5 eV": 0.23, "0.75 eV": 3.6, "1 eV": 11, "1.25 eV": 12, "1.5 eV": 12, "2 eV": 8.7, "3 eV": 3.9, "5 eV": 7.7}, "colour_CIELAB": {"L*": 65, "a*": 0, "b*": 12, "C*": 12}, "sunlight_absorbed_by_an_opaque_piece_percent": 64, "daylight_through_a_10_nm_film_percent": 48, "width_of_hyperbolic_range_eV": 0.05, "absorption_of_a_small_sphere_in_water_um2_per_um3": {"400 to 700 nm": 15, "700 to 1350 nm": 4.0}, "mean_interband_ε2_from_800_to_2500_nm": 8.5}, "structure": {"cell": {"a": 7.038, "c": 17.66}, "sites": [["Ti", "9d", 0.5, 0, 0.5], ["Sb", "3b", 0, 0, 0.5], ["S", "6c", 0, 0, 0.2446], ["S", "18h", 0.1599, 0.8401, 0.087]], "relaxed_in": "r²SCAN+rVV10", "starting_structure": "a calculated one from the Alexandria database"}, "ground_state": {"method": "r²SCAN+rVV10", "program": "dft", "energy_above_hull_meV_per_atom": 51, "magnetic_order": "none"}, "notes_on_the_results": {"notes": ["The free electrons' plasma energy is 1.59 eV (1.9 across c and 0.2 along c). The plasmon is given for light polarised across c, where the crystal conducts best. That polarisation's ε₁ first rises through zero at 0.42 eV, but with an ε₂ of 5.0 that is too damped to count as a plasmon. The lowest zero that is sharp, or has little loss, is the plasmon at 8.10 eV.", "Up to 8 eV, the mean ε₂ of the transitions between bands has local peaks of 14 at 1.2 eV, 12 at 4.3 eV and 10 at 5.5 eV. For light polarised across c, the ε₂ of the transitions between bands first reaches 1 at 0.60 eV. A clear window, in which it stays under 1 just above the plasmon, is looked for only where the plasmon lies under 5 eV.", "At 633 nm, by axis, ε is 2.0 + 12i across c and 9.5 + 3.1i along c. Depending on the polarisation, it reflects 42% across c and 28% along c, a contrast of 15 points by the unrounded values.", "Between 0.5 and 5 eV, a small sphere of it in water absorbs with its most prominent peak at 2.68 eV, where its cross-section for each volume is 18 μm² per μm³ and ε is 2.8 + 6.5i for the polarisation that absorbs most. By 5 eV that cross-section has risen further, to 36. The sphere's plasmon needs ε₁ near −3.5 and a small ε₂.", "From 0.3 eV, the lowest energy that is looked at, to 0.35 eV the crystal is hyperbolic: ε₁ is negative for one polarisation and positive for another, and in both larger in size than ε₂. The loss matters least at 0.30 eV, where ε is −18 + 13i across c and 8.3 + 0.14i along c. Its upper end is set by the negative ε₁, and just beyond it ε is −6.9 + 7.5i across c.", "The remaining notes are on the crystal's structure and ground state.", "The crystal's relaxation began in space group C2/m with 12 atoms in the primitive cell, and ended within 0.03 Å of the higher symmetry of space group R-3m."]}, "run_times": {"this_property": ["r²SCAN+rVV10 single point with independent-particle optics (12 atoms, 6×6×6 k-mesh, 137 bands, k·p interpolation between the k-points): 41 s on 16 vCPUs (AMD EPYC)."]}}